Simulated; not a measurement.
{"formula": "LuCrO3", "space_group": "Pnma", "property": "altermagnetism and spin splitting", "method": {"name": "r²SCAN+U (U = 1 eV on Cr)", "program": "dft", "known_error": "Its classing of a given order agreed with a second analysis for all 137 antiferromagnets in our tests, and r²SCAN overstated the largest splitting by 40% in the one metal that we set against photoemission (Yang et al., arXiv:2405.12575)."}, "notes": ["A mean splitting is over a k-mesh with points where symmetry allows no splitting, which in our tests made it typically 5% too low, and can hide most of a small one.", "The remaining notes are on the crystal's structure and ground state.", "In our tests on oxides, the gap in r²SCAN with a U missed measured ones by 0.5 eV on average, and was about as often too wide as too narrow.", "r²SCAN+U can choose the wrong magnetic order, or give one to a crystal that really has none."], "structure": {"cell": {"a": 5.502, "b": 7.485, "c": 5.167}, "sites": [["Lu", "4c", 0.0716, 0.25, 0.479], ["Cr", "4a", 0, 0, 0], ["O", "4c", 0.4566, 0.25, 0.6185], ["O", "8d", 0.1952, 0.5597, 0.6893]], "relaxed_in": "r²SCAN+U (U = 1 eV on Cr)", "starting_structure": "a calculated one from the Materials Project"}, "values": {"is_altermagnet": true, "largest_spin_moment_within_a_sphere_μB": 2.38, "wave_type": "d", "mean_splitting_in_the_top_1_eV_of_filled_states_eV": 0.022, "mean_splitting_in_the_bottom_1_eV_of_empty_states_eV": 0.014, "largest_splitting_in_those_filled_states_eV": 0.124, "is_clearly_below_other_sorts_of_order": true, "best_other_order_less_best_altermagnet_meV_per_magnetic_atom": 1.2}, "measured": ["Measured: ordered moment 2.76 μB (for Cr, at 1.5 K, by neutron diffraction, on a powder).", "Measured: ordered moment 2.51 μB (for Cr, 4.2 K).", "Measured: ordered moment 2.5 μB (orthorhombic perovskite, for Cr, neutron diffraction)."], "ground_state": {"method": "r²SCAN+U", "program": "dft", "energy_above_hull_meV_per_atom": 0, "magnetic_order": "antiferromagnetic"}, "notes_on_the_results": {"notes": ["In the calculated order, spins are opposed in all of the Cr–Cr pairs at 3.74 Å and in all at 3.77 Å. The real crystal's pattern can be another.", "It is an altermagnet, of d-wave type. No translation or inversion takes one spin's atoms to the other's, but a twofold screw rotation does. So the two spins' bands are split, with a sign that changes across two surfaces through Γ. Of the orders that were searched, the best that isn't an altermagnet lies 1.2 meV per Cr higher. That compares the best order of each sort on the structure and k-points of the search's rougher runs, and so leaves out what each gains by relaxing. An order that alternates from cell to cell is no altermagnet. For each of the 7 distinct ways to double the cell, the one that is most like this order was also run, with no atom moved from this order's own relaxed structure. The lowest of those, which alternates across the (010) planes, lies 1.5 meV per Cr higher. The energy that is given for the best other order counts the lowest of the doubled cells too.", "The splittings leave out spin–orbit coupling, and are between each band and the same band of the other spin at its k-point. The largest splitting found in the top 1 eV of the filled states is 0.12 eV, between −0.53 and −0.40 eV from the valence top, at a point near k = (0.2, 0.25, 0.33). Bands are paired in order of energy, which understates a splitting where they cross. Here k is in the reciprocal axes of the conventional cell."]}, "run_times": {"this_property": ["r²SCAN+U single point, 8 runs (spin-polarised): from 15 s (20 atoms, 128 k-points) to 96 s (40 atoms, 64 k-points) on 16 vCPUs, summing to 5.8 min."]}}